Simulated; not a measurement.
{"formula": "TaSi2", "space_group": "P6_222", "property": "dilute substitutional solute", "of": {"solute": "Sc"}, "method": {"name": "r²SCAN supercell, relaxed in a fixed cell and corrected for its strain", "program": "dft", "known_error": "In pure non-magnetic metals, plain r²SCAN missed 22 measured heats of solution by 0.13 eV on average and up to 0.5, 32 changes of volume by 0.6 Å³ and up to 3.8, with transition metals' the worst, and 18 bindings with a vacancy by 0.07 eV and up to 0.2, and all three heats at saturation were 0.3 to 0.7 eV too high; no compound was checked."}, "notes": ["One atom of Sc took the place of one of Ta or Si in a supercell of 72 atoms that repeats every 9.6 Å, and the atoms were relaxed in the fixed cell. Each of two unlike sites was calculated.", "No site between the atoms was calculated. Each relaxation kept its starting symmetry, so a lower form with less would have been missed. Zero-point motion and the entropy of vibrations are left out.", "The values leave out spin–orbit coupling."], "values": {"replaces": "Ta", "heat_of_solution_from_its_element_eV": -1.1, "chemical_potential_of_the_replaced_atom_for_that_heat_from_its_element_eV": -1.38, "heat_of_solution_at_saturation_eV": 0.64, "change_of_volume_Å3_per_solute_atom": 4.0, "strongest_binding_with_a_neighbouring_vacancy_eV": 0.03, "that_vacancy_is_of": "Si"}, "structure": {"cell": {"a": 4.78, "c": 6.555}, "sites": [["Ta", "3c", 0.5, 0, 0], ["Si", "6i", 0.1583, 0.3166, 0]], "relaxed_in": "r²SCAN", "starting_structure": "a calculated one from the Materials Project"}, "ground_state": {"method": "r²SCAN", "program": "dft", "energy_above_hull_meV_per_atom": 0, "magnetic_order": "none"}, "notes_on_the_results": {"notes": ["Its heat of solution on Ta is −1.10 eV, counted from hcp Sc (space group P6_3/mmc, ferromagnetic in r²SCAN, unlike the real metal; the moments lower it by about 40 meV per atom), so dissolving it gives off heat. That is for the growth of the host that favours the solute most, with a chemical potential, counted from the element at 0 K, of −1.38 eV for Ta, in equilibrium with elemental Si. It would be 1.15 eV on Si, in the growth that favours each. So those differences aren't site preferences. In a growth in which the host is poorest in Ta, the Sc prefers the site of Ta to that of Si by 2.47 eV. In a growth in which the host is poorest in Si, the Sc prefers the site of Ta to that of Si by 1.80 eV. At saturation the heat on Ta is 0.64 eV, with chemical potentials, counted from the elements at 0 K, of −1.74 eV for Sc and −1.38 eV for Ta, in equilibrium with elemental Si and solid ScSi from the Materials Project. The higher that is, the less dissolves.", "Relaxing moves the nearest atoms: 10 Si by 0.01 Å outwards on average. By the cell's stress and the host's bulk modulus, each atom of Sc would swell the crystal by 4.0 Å³, or 28% of a mean atom's volume. The Sc has next to no moment.", "Its binding energy with a vacancy of Si at 2.60 Å is 0.03 eV, which is too little to tell from none. There the Sc, which is on Ta, moves 0.10 Å towards the empty site. With other neighbours it is −0.07 eV for Si at 2.83 Å, −0.07 eV for Si at 2.73 Å and −0.34 eV for Ta at 3.24 Å. Each is counted from the solute and the vacancy in cells of their own, with every cell corrected for its strain. A lone vacancy takes 2.02 eV on Si and 2.12 eV on Ta, in the growth for which the heat of solution is given."]}, "run_times": {"this_property": ["Choice of a supercell: 3 s on 16 vCPUs (AMD EPYC).", "r²SCAN single point, 3 runs (9 atoms, 1,440 k-points): 17 to 19 s each on 4 vCPUs (AMD EPYC), summing to 53 s.", "r²SCAN single point, 20 runs: from 62 s (71 atoms, 18 k-points, spin-polarised) to 7.2 min (71 atoms, 180 k-points) on 16 vCPUs (AMD EPYC), summing to 51 min.", "r²SCAN relaxation in a fixed cell, 16 runs (18 k-points): from 36 s (72 atoms, 4 steps) to 80 s (71 atoms, 6 steps) on 16 vCPUs (AMD EPYC), summing to 15 min.", "Together these used 18 vCPU-hours.", "Its runs, timed or not, include those on the perfect crystal, but not any shared ones behind its elements' energies and its competing phases."]}}